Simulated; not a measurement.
{"material": "amorphous Ba₃₇Zr₃₂La₃₁ oxide", "nominal_atomic_percent": {"Ba": 14.95, "La": 12.53, "O": 59.6, "Zr": 12.93}, "how_its_cells_were_made": "The learned potential PET-MAD-S 1.6 cooled 6 melts of about 101 atoms (starting temperature 4400 to 4500 K) at 96 to 99 K/ps, with its pressure corrected to DFT's, to 45% of their starting temperature, and then to 300 K in a few ps. VASP, in r²SCAN+rVV10 without spin, then relaxed each glass's atoms and volume at 0 K. Springs kept the hot anions from pairing. So fast a quench leaves more disorder than a real glass has, and the composition may really crystallise or unmix.", "cell": "Number 6 of 6. One cell's values scatter about the glass's.", "atoms_in_the_cell": {"Ba": 15, "La": 14, "O": 62, "Zr": 13}, "structure": {"method": "A learned potential's quench, last relaxed in r²SCAN+rVV10 by our DFT code.", "cubic_cell_side_angstrom": 12.268, "positions_angstrom": {"Ba": [[7.11, 6.93, 11.13], [1.32, 6.56, 2.98], [4.78, 9.49, 0.9], [9.79, 1.43, 3.49], [10.62, 9.33, 4.2], [0.63, 7.44, 6.59], [9.59, 4.47, 7.1], [10.5, 7.67, 0.59], [0.28, 2.83, 6.23], [2.24, 6.25, 11.8], [6.39, 0.93, 1.94], [2.97, 2.31, 3.33], [9.41, 0.33, 7.76], [0.47, 2.5, 10.05], [11.57, 10.21, 9.29]], "La": [[11.38, 6.2, 9.62], [5.96, 10.45, 7.78], [10.66, 3.7, 0.52], [7.04, 10.99, 4.57], [6.81, 4.07, 4.36], [7.75, 1.27, 10.89], [4.58, 3.23, 12.21], [8.47, 7.96, 7.44], [3.02, 10.65, 4.25], [7.22, 7.69, 3.98], [2.96, 0.6, 7.3], [0.83, 10.56, 1.27], [5.16, 6.74, 8.37], [2.81, 9.15, 9.43]], "O": [[5.18, 1.76, 7.93], [7.22, 12.18, 6.69], [8.55, 0.09, 0.71], [9.44, 11.56, 10.47], [5.54, 3.48, 2.37], [10.9, 0.61, 5.63], [0.69, 8.34, 1.09], [8.83, 5.39, 0.05], [3.93, 11.19, 8.6], [4.67, 2.94, 5.2], [3.06, 4.44, 1.56], [10.67, 3.75, 4.83], [8.7, 10.19, 8.21], [11.78, 4.24, 8.39], [10.24, 1.91, 11.17], [12.08, 4.8, 11.37], [7.42, 5.53, 8.71], [5.63, 5.29, 0.3], [11.29, 1.48, 1.37], [8.96, 11.24, 3.41], [3.18, 6.3, 6.78], [8.53, 5.88, 4.84], [0.75, 7.9, 9.45], [0.53, 10.78, 3.87], [7.09, 1.51, 4.32], [11.96, 9.93, 6.62], [6.17, 7.24, 6.3], [10.58, 10.49, 1.07], [5.09, 0.9, 12.0], [6.67, 5.91, 2.6], [7.22, 3.19, 6.5], [0.66, 0.19, 7.69], [5.18, 9.18, 4.47], [4.0, 7.54, 10.29], [4.72, 12.12, 5.59], [8.75, 3.94, 2.65], [0.05, 11.7, 11.48], [2.43, 8.35, 4.78], [10.42, 6.83, 7.63], [1.89, 0.49, 5.21], [4.45, 5.8, 4.38], [9.58, 8.37, 10.27], [3.14, 1.34, 9.79], [7.61, 9.42, 12.13], [8.25, 9.18, 5.46], [4.11, 8.75, 7.37], [2.58, 3.1, 7.43], [1.98, 4.12, 4.79], [4.88, 4.46, 7.78], [3.05, 11.07, 2.14], [6.76, 8.62, 9.15], [3.43, 10.58, 11.23], [6.41, 11.49, 9.95], [11.46, 6.78, 4.51], [8.31, 2.45, 8.95], [11.24, 5.43, 2.04], [3.77, 7.25, 1.68], [7.23, 2.79, 0.26], [6.59, 10.62, 2.29], [8.85, 8.48, 2.42], [5.68, 3.2, 10.11], [2.97, 4.07, 10.56]], "Zr": [[3.84, 3.15, 9.05], [7.45, 4.52, 1.18], [4.19, 7.72, 5.52], [8.51, 10.39, 1.55], [10.24, 5.34, 3.8], [8.24, 9.94, 10.22], [4.41, 12.09, 10.45], [6.0, 1.44, 6.07], [6.79, 3.64, 8.46], [4.6, 5.59, 2.23], [10.61, 0.18, 12.23], [0.17, 11.68, 5.77], [3.51, 4.46, 6.0]]}}, "density": {"method": "The volume that VASP's r²SCAN+rVV10 gave after the learned potential's quench.", "known_error": "It was 4% from the measured density (root mean square) in 45 oxide glasses and dense films.", "g_per_cm3": 5.56}, "thermal_conductivity": {"method": "Calculated by the harmonic theory of Allen and Feldman, in r²SCAN+rVV10 without spin, by our plane-wave PAW DFT code. That relaxed the cell's atoms again at its volume, to 0.003 eV/Å, and found its force constants by perturbation theory, at 500 eV and Γ. They were interpolated to 4×4×4 wavevectors, with the long-ranged forces of the Born charges. A mode's diffusivity sums its couplings to the others by the heat flux, and we gave that sum's delta function a Gaussian's standard deviation of 0.78 meV, which is four spacings of the lower half of the modes. The modes have Bose–Einstein statistics, and the structure is frozen at every temperature. Anharmonicity, the long free paths of sound waves, any electrons' heat and a film's interfaces are left out.", "known_error": "It usually reads low, and it failed its check on films. For about 55 bulk oxide glasses at room temperature, it gave a median 0.8 of the measured value, and 0.65 to 1.1 for eight in ten. About a quarter of those were measured as diffusivities, which we multiplied by our own heat capacities. For 19 oxide and nitride films the median was 0.8 too, but that range was 0.5 to 1.6, and it predicted the changes between one laboratory's films no better than assuming none. In–Zn and In–Ga–Zn oxides read 0.45 to 0.75, and no oxide of Hf or Zr could be checked. Other temperatures are nearly unchecked, and the cold values can be much lower still, as Si₃N₄'s was at 100 K.", "at_300_k_w_per_m_k": 0.591, "along_x_y_and_z_at_300_k_w_per_m_k": [0.541, 0.598, 0.634], "by_temperature_w_per_m_k": {"100 K": 0.344, "150 K": 0.445, "200 K": 0.514, "250 K": 0.56, "300 K": 0.591, "400 K": 0.628, "500 K": 0.648, "600 K": 0.659}}, "dielectric_response": {"method": "Perturbation theory in r²SCAN+rVV10 by our DFT code, on a shifted 2×2×2 mesh, with the ions' part from the harmonic modes at Γ. One soft mode can dominate that part in a cell.", "known_error": "These weren't themselves checked against measurements. In 356 oxide cells both constants were a median 2% above those of a method in VASP, whose static constant erred by about 25% against measured oxides. That one was 1.6 to 1.8 times too high for five of nine films with much La or Zr, and only 0.4 to 0.6 of the four highest measured constants, those of Nb₂O₅, SrTa₂O₆, LaLuO₃ and a bismuth borate.", "electronic_dielectric_constant": 3.92, "static_dielectric_constant": 20.6, "mean_born_charges_e": {"Ba": 2.73, "La": 3.97, "O": -2.51, "Zr": 4.56}}, "run_times": ["r²SCAN+rVV10 relaxation, perturbation theory with a field and Allen–Feldman sums in our DFT code (104 atoms): 1,111 s on 16 vCPUs (AMD EPYC)."]}